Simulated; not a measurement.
{"formula": "LiGaV4O8", "space_group": "I-4", "property": "magnetic ground state among collinear orders", "method": {"name": "r²SCAN+U (U = 1 eV on V)", "program": "dft", "known_error": "On oxides and halides with a U in our tests, it told rightly whether a magnet has a net moment or is an antiferromagnet in 158 of 184, missed measured ordered moments by 0.3 μB on average, and gave an order to 10 of 11 that really have none. Its competing phases and elements may have used any of our builds. Put on one zero, their energies agreed within 0.13 meV per atom in nine of ten, but about one magnetic run in fifty ended in another state."}, "notes": ["The moments are spins alone, and a site's is that within a sphere whose radius is about 0.4 of its atom's shortest bond.", "In our tests on oxides, the gap in r²SCAN with a U missed measured ones by 0.5 eV on average, and was about as often too wide as too narrow.", "With a U, an order of the d orbitals can distort a crystal far more than it really does."], "caution": "Some of these results are doubtful; see the notes after them.", "structure": {"cell": {"a": 5.921, "c": 8.261}, "sites": [["Li", "2a", 0, 0, 0], ["Ga", "2c", 0, 0.5, 0.25], ["V", "8g", 0.0002, 0.2564, 0.6296], ["O", "8g", 0.0054, 0.2408, 0.3806], ["O", "8g", 0.009, 0.7306, 0.8646]], "relaxed_in": "r²SCAN+U (U = 1 eV on V)", "starting_structure": "a guess, made by putting other elements into another crystal's structure, and relaxing or resizing it with learned potentials"}, "values": {"magnetic_order": "antiferromagnetic", "kind_of_order_is_decided_in_this_method": true, "net_moment_μB_per_formula_unit": 0.0, "site_moments_μB": {"V": [1.45, -1.45]}, "list_of_orders": [{"order": "the ground state's order (spins opposed in half of the V–V pairs at 2.84 Å, 2/3 at 3.04 Å and none at 5.07 Å)", "energy_meV_per_magnetic_atom": -31}, {"order": "spins opposed in half of the V–V pairs at 2.84 Å, 2/3 at 3.04 Å and all at 5.07 Å", "energy_meV_per_magnetic_atom": -28}, {"order": "spins opposed in none of the V–V pairs at 2.84 Å, 2/3 at 3.04 Å and half at 5.07 Å", "energy_meV_per_magnetic_atom": -23}, {"order": "spins opposed in half of the V–V pairs at 2.84 Å, none at 3.04 Å and half at 5.07 Å", "energy_meV_per_magnetic_atom": -10.6}, {"order": "parallel spins", "energy_meV_per_magnetic_atom": 0}, {"order": "spins opposed in all of the V–V pairs at 2.84 Å, 2/3 at 3.04 Å and half at 5.07 Å", "energy_meV_per_magnetic_atom": 6.8}]}, "ground_state": {"method": "r²SCAN+U", "program": "dft", "energy_above_hull_meV_per_atom": 3}, "notes_on_the_results": {"notes": ["By their coarse meshes of k-points, the list's energies can be several meV off.", "The crystal's relaxation began in space group F-43m with 14 atoms in the primitive cell, and didn't keep that symmetry.", "Spins are parallel out to 2.83 Å, and opposed in all of the V–V pairs at 2.87 Å and in all at 2.88 Å.", "This is the lowest state found from 12 collinear starts. The list's distances and energies, per V, are from rougher runs with fewer k-points, on the structure relaxed from parallel spins. With the two compared states relaxed and with the full k-points, this state lies 37 meV per V below parallel spins. The list leaves out further states, from −7.4 up.", "The electrons with a U may settle in several states, and this is the lowest that a search found in this cell. The orbitals with a U have less symmetry than the starting structure, and the atoms were free to follow. A run that starts from free atoms' orbitals, with high parallel spins, ends instead in a metal. That lies 40 meV per atom above the lowest state that a search of the orbitals finds, with both on a starting guess that a learned potential had relaxed and DFT hadn't."]}}